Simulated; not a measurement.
{"material": "amorphous SiO₂/largely crystalline HfO₂ with an oxide layer of 75% V and 25% Ta", "family": "dipole layers between amorphous silica and largely crystalline hafnia", "design": {"dopant": "Ta", "codopant": "V", "share": 75}, "added_cations_1e14_per_cm2": {"Ta": 1.81, "V": 5.44}, "method": "Learned potentials made this structure. NEP89 quenched the two films, and PET-MAD relaxed them, and then, with every mass set to 25 u, melted the middle of the stack at 5000 K, held it at 3200 K for 4.5 ps, cooled it to 1400 K in 9 ps and then to 100 K, and relaxed it. r²SCAN at 500 eV (PAW, Γ point, dipole correction) then relaxed it for up to 12 steps, towards 0.12 eV/Å. Atoms tagged 0 stayed where the potentials put them, and those tagged 2 moved as one body. The undoped stacks' and crystalline oxides' values were calculated beforehand in the DFT code, with the same PAW files. A threshold shift is the vacuum step of a blank, which is the same stack with a layer of HfO₂, less this stack's.", "check_against_measurements": "This method missed its check: for six elements, differences between mean shifts were 0.32 V off, where 0.25 was allowed and predicting no change gives 0.44. That supports a large change's direction, and not its size. The other quantities are unchecked. No measured shift was compared for V.", "limits": "There is no silicon channel, gate metal or fixed charge, and the layer was put at the interface by hand. The potentials have no explicit long-range electrostatics. PET-MAD's energies favour large dipoles more than r²SCAN's do, so it probably exaggerates differences between layers. The slab's free faces can set its gap. The melt's height is fixed by an assumed volume for each oxide, which the added thickness mostly repeats.", "note": "This is one small glass. Its step scatters from glass to glass by 0.6 to 1.2 V, depending on the layer, so only the mean of many is a prediction. A state's shares are as the DFT code divides it among the atoms, and another division would give other shares.", "zero_of_the_shifts": "The blank only adds HfO₂ to HfO₂, which should shift nothing, yet its vacuum step lies 0.26 ± 0.05 V from that of the stack with no layer, for an unknown cause. So the zero of these shifts is unsure by about that much, and those from the blank were mostly more negative than the measured ones.", "threshold_shift_of_all_cells_V": {"mean": -0.383, "standard_error": 0.068, "cells": 124, "mean_from_the_stack_with_no_layer": -0.123}, "r2SCAN": {"vacuum_step_hafnia_less_silica_eV": -1.786, "slab_gap_eV": 1.809, "highest_filled_state_shares": {"O": 0.94, "Si": 0.0, "Hf": 0.04, "Ta": 0.0, "V": 0.01}, "lowest_empty_state_shares": {"O": 0.22, "Si": 0.0, "Hf": 0.03, "Ta": 0.0, "V": 0.75}, "threshold_shift_V": 0.194, "largest_force_left_eV_per_angstrom": 0.099, "dopants": {"Ta": {"effective_coordination_number": 5.13, "oxygen_bond_angstrom": 1.938, "share_of_its_oxygens_on_Si": 0.27, "share_of_its_oxygens_on_Hf": 0.64}, "V": {"effective_coordination_number": 3.93, "oxygen_bond_angstrom": 1.735, "share_of_its_oxygens_on_Si": 0.12, "share_of_its_oxygens_on_Hf": 0.67}}, "Si_O_Si_bridges": 44, "oxygens_on_one_Si": 8, "O_O_bonds": 0}, "structure_from_the_learned_potentials": {"cell_angstrom": [10.5, 10.5, 30.0], "elements": "O O O Si O Si O Si O O O Si Si O Si O Si O O Si O O O Si Si O O O Si Si O Si O Si O Si O Si O Si O O Si O Si O O O O Si O O O O O O O O O O Si O Si O Si O O O O O Si O O O O O Hf O Hf Hf Hf Hf O O O O Hf O O Hf O O Hf O O Hf O O Hf O O O Hf O O O O Hf O Hf Hf O O O Hf O Hf O Hf O Hf O O Hf O O O O O O O O O O Hf Hf O Hf O Hf O O Hf O Ta O V V O V O O O O O O O O O V V O O V O O O O Ta O O O", "tags": "0001011001011100000101101101110001101010100110110100101011000011010100011111211122112121222222122211211121212212221112121112222121121121221221121111111111111111111111111111", "positions_angstrom": [[5.747, 2.725, 7.708], [1.735, 3.892, 5.739], [0.318, 4.396, 7.886], [6.452, 2.831, 9.164], [6.294, 5.914, 7.568], [5.004, 3.78, 11.82], [1.641, 3.889, 10.209], [0.259, 4.372, 6.258], [9.318, 0.576, 5.477], [7.728, 4.936, 11.887], [5.131, 6.697, 5.472], [1.026, 9.102, 11.945], [0.665, 4.903, 9.396], [1.132, 2.433, 12.432], [8.843, 1.992, 6.138], [10.344, 5.91, 5.855], [7.461, 5.685, 8.67], [9.013, 8.357, 6.117], [1.593, 8.544, 7.841], [6.401, 0.032, 10.498], [6.5, 4.325, 5.517], [2.424, 6.531, 15.079], [10.165, 9.86, 12.263], [5.953, 2.95, 6.119], [1.762, 7.894, 9.339], [6.228, 8.555, 14.711], [3.918, 0.04, 8.704], [9.87, 4.955, 10.402], [9.328, 5.068, 11.948], [4.382, 8.99, 9.003], [9.634, 3.344, 5.648], [9.035, 6.769, 6.319], [1.346, 0.962, 8.51], [1.966, 3.652, 11.786], [5.202, 0.27, 11.583], [6.416, 5.857, 5.938], [0.771, 8.476, 10.464], [2.049, 9.017, 6.359], [6.84, 1.292, 9.537], [10.226, 0.905, 8.541], [7.048, 6.531, 9.97], [4.352, 7.884, 7.811], [3.193, 3.701, 6.467], [1.452, 6.314, 9.232], [6.656, 6.065, 11.46], [0.735, 9.336, 5.501], [3.245, 8.286, 9.94], [5.515, 3.216, 10.4], [9.304, 1.963, 7.706], [9.204, 0.424, 11.536], [8.743, 6.346, 7.892], [9.842, 10.011, 7.814], [9.77, 4.013, 13.111], [4.4, 3.028, 5.554], [5.86, 9.236, 9.626], [3.531, 5.275, 6.948], [2.326, 10.082, 11.908], [1.752, 5.026, 12.682], [7.236, 1.981, 5.802], [2.794, 10.474, 6.466], [9.833, 9.723, 6.214], [7.792, 6.409, 5.364], [10.302, 2.487, 13.382], [9.142, 1.598, 12.657], [3.943, 6.858, 6.574], [9.792, 0.946, 10.103], [7.516, 4.09, 8.987], [9.882, 6.457, 12.547], [2.828, 7.73, 5.761], [3.059, 2.506, 7.589], [2.815, 0.906, 7.819], [7.771, 10.209, 11.291], [2.133, 8.111, 21.095], [9.59, 0.376, 20.645], [5.146, 0.336, 17.419], [7.731, 4.764, 17.906], [0.469, 5.674, 24.206], [7.556, 6.662, 16.09], [1.824, 9.896, 18.482], [0.604, 1.634, 20.436], [2.22, 8.338, 23.101], [7.468, 5.675, 24.206], [2.602, 0.893, 17.144], [1.305, 8.059, 13.161], [7.469, 6.927, 22.622], [1.876, 5.805, 20.274], [9.218, 8.338, 23.104], [7.134, 9.996, 19.762], [7.466, 4.203, 22.818], [5.715, 3.087, 23.108], [0.467, 9.453, 22.818], [9.217, 4.527, 24.633], [7.47, 0.422, 24.212], [7.466, 1.676, 22.63], [9.718, 5.879, 19.677], [0.468, 0.422, 24.212], [5.723, 9.775, 24.633], [2.218, 4.525, 24.636], [7.462, 7.046, 20.416], [4.602, 7.82, 16.581], [7.471, 9.456, 22.815], [2.594, 6.095, 17.804], [5.993, 3.969, 18.964], [2.44, 2.9, 20.974], [5.713, 1.719, 24.584], [2.234, 0.47, 20.149], [2.216, 6.967, 24.573], [9.13, 4.006, 19.201], [5.718, 6.97, 24.576], [3.967, 5.674, 24.204], [5.582, 3.878, 15.11], [3.965, 4.201, 22.816], [9.216, 9.774, 24.636], [9.22, 1.717, 24.584], [8.704, 4.931, 16.107], [5.383, 5.403, 17.294], [3.717, 7.005, 20.445], [2.216, 1.715, 24.587], [7.842, 1.14, 20.592], [5.716, 4.529, 24.63], [5.482, 9.474, 18.854], [7.153, 5.156, 20.251], [5.541, 3.03, 17.138], [2.216, 3.084, 23.111], [0.468, 6.926, 22.621], [3.968, 6.927, 22.62], [2.221, 9.772, 24.631], [9.822, 3.63, 17.201], [9.22, 6.968, 24.578], [9.295, 2.928, 20.984], [5.649, 7.861, 20.903], [0.468, 1.674, 22.629], [4.35, 5.165, 19.718], [10.291, 5.857, 15.209], [9.216, 3.087, 23.11], [0.846, 2.298, 16.897], [3.965, 1.676, 22.629], [5.721, 8.338, 23.102], [0.365, 0.838, 18.282], [3.97, 0.422, 24.211], [3.973, 9.454, 22.817], [9.186, 7.974, 21.026], [2.552, 4.255, 19.042], [0.468, 4.202, 22.819], [0.897, 6.315, 13.776], [3.681, 8.558, 19.089], [4.201, 1.748, 16.958], [3.953, 9.938, 12.585], [2.417, 3.471, 17.153], [5.604, 7.442, 13.778], [3.992, 2.589, 18.994], [5.182, 5.411, 11.637], [0.674, 3.302, 19.192], [4.236, 2.178, 15.354], [7.522, 2.533, 19.184], [7.5, 3.796, 15.144], [6.794, 7.306, 12.481], [0.585, 8.384, 19.073], [0.197, 2.222, 14.937], [2.881, 7.218, 16.585], [4.047, 1.814, 20.629], [5.347, 5.897, 14.651], [1.991, 8.614, 16.804], [6.072, 6.849, 16.908], [3.927, 0.08, 14.008], [5.515, 2.809, 20.952], [4.772, 0.351, 20.291], [3.494, 3.276, 11.909], [0.431, 7.176, 20.446], [5.648, 3.34, 13.216], [6.568, 7.63, 18.461], [4.259, 8.207, 12.913]]}, "structure_after_r2SCAN": {"cell_angstrom": [10.5, 10.5, 30.0], "elements": "O O O Si O Si O Si O O O Si Si O Si O Si O O Si O O O Si Si O O O Si Si O Si O Si O Si O Si O Si O O Si O Si O O O O Si O O O O O O O O O O Si O Si O Si O O O O O Si O O O O O Hf O Hf Hf Hf Hf O O O O Hf O O Hf O O Hf O O Hf O O Hf O O O Hf O O O O Hf O Hf Hf O O O Hf O Hf O Hf O Hf O O Hf O O O O O O O O O O Hf Hf O Hf O Hf O O Hf O Ta O V V O V O O O O O O O O O V V O O V O O O O Ta O O O", "tags": "0001011001011100000101101101110001101010100110110100101011000011010100011111211122112121222222122211211121212212221112121112222121121121221221121111111111111111111111111111", "positions_angstrom": [[5.747, 2.725, 7.708], [1.735, 3.892, 5.739], [0.318, 4.396, 7.886], [6.456, 2.846, 9.146], [6.294, 5.914, 7.568], [4.979, 3.929, 11.715], [1.586, 4.011, 10.217], [0.259, 4.372, 6.258], [9.318, 0.576, 5.477], [7.7, 5.268, 11.969], [5.131, 6.697, 5.472], [1.012, 9.367, 11.811], [0.592, 4.972, 9.379], [1.097, 2.598, 12.419], [8.843, 1.992, 6.138], [10.344, 5.91, 5.855], [7.461, 5.685, 8.67], [9.013, 8.357, 6.117], [1.593, 8.544, 7.841], [6.38, 0.109, 10.494], [6.5, 4.325, 5.517], [2.472, 6.982, 14.957], [10.145, 10.038, 12.279], [5.953, 2.95, 6.119], [1.714, 7.964, 9.345], [6.241, 9.068, 14.436], [3.918, 0.04, 8.704], [9.757, 5.019, 10.336], [9.304, 5.286, 11.883], [4.363, 8.988, 9.014], [9.634, 3.344, 5.648], [9.035, 6.769, 6.319], [1.346, 0.962, 8.51], [1.963, 3.794, 11.778], [5.189, 0.538, 11.523], [6.416, 5.857, 5.938], [0.717, 8.711, 10.359], [2.049, 9.017, 6.359], [6.86, 1.312, 9.493], [10.226, 0.905, 8.541], [7.058, 6.618, 9.897], [4.352, 7.884, 7.811], [3.193, 3.701, 6.467], [1.329, 6.406, 9.282], [6.585, 6.274, 11.386], [0.735, 9.336, 5.501], [3.211, 8.29, 9.945], [5.522, 3.262, 10.365], [9.304, 1.963, 7.706], [9.156, 0.566, 11.538], [8.743, 6.346, 7.892], [9.842, 10.011, 7.814], [9.744, 4.24, 13.05], [4.4, 3.028, 5.554], [5.814, 9.271, 9.705], [3.531, 5.275, 6.948], [2.254, 10.413, 11.696], [1.819, 5.169, 12.685], [7.236, 1.981, 5.802], [2.794, 10.474, 6.466], [9.833, 9.723, 6.214], [7.792, 6.409, 5.364], [10.242, 2.706, 13.316], [9.091, 1.799, 12.596], [3.943, 6.858, 6.574], [9.772, 1.004, 10.093], [7.516, 4.09, 8.987], [9.988, 6.665, 12.355], [2.828, 7.73, 5.761], [3.059, 2.506, 7.589], [2.815, 0.906, 7.819], [7.73, 10.326, 11.338], [2.041, 8.814, 20.77], [9.477, 1.046, 20.442], [5.101, 0.967, 17.158], [7.685, 5.416, 17.637], [0.377, 6.373, 23.899], [7.526, 7.228, 15.788], [1.832, 10.451, 18.295], [0.512, 2.269, 20.163], [2.128, 9.037, 22.795], [7.376, 6.374, 23.899], [2.543, 1.48, 16.994], [1.408, 8.306, 12.963], [7.377, 7.626, 22.316], [1.788, 6.45, 20.064], [9.126, 9.037, 22.798], [7.093, 10.652, 19.473], [7.374, 4.902, 22.512], [5.623, 3.786, 22.801], [0.375, 10.152, 22.512], [9.125, 5.226, 24.327], [7.378, 1.121, 23.905], [7.374, 2.375, 22.324], [9.644, 6.521, 19.391], [0.376, 1.12, 23.906], [5.631, 10.474, 24.327], [2.126, 5.224, 24.329], [7.389, 7.718, 20.119], [4.603, 8.429, 16.323], [7.379, 10.155, 22.508], [2.584, 6.787, 17.668], [5.903, 4.607, 18.76], [2.336, 3.59, 20.69], [5.621, 2.418, 24.278], [2.25, 1.175, 19.944], [2.124, 7.666, 24.267], [9.059, 4.641, 18.91], [5.626, 7.669, 24.269], [3.875, 6.373, 23.897], [5.539, 4.385, 14.915], [3.873, 4.9, 22.509], [9.124, 10.472, 24.33], [9.128, 2.416, 24.278], [8.65, 5.483, 15.86], [5.347, 6.064, 17.149], [3.619, 7.658, 20.151], [2.124, 2.414, 24.28], [7.738, 1.809, 20.32], [5.624, 5.228, 24.323], [5.466, 10.099, 18.572], [7.057, 5.837, 19.971], [5.455, 3.651, 16.911], [2.124, 3.783, 22.804], [0.376, 7.625, 22.314], [3.876, 7.626, 22.314], [2.129, 10.471, 24.325], [9.724, 4.166, 16.946], [9.128, 7.667, 24.271], [9.218, 3.594, 20.696], [5.557, 8.547, 20.57], [0.376, 2.373, 22.322], [4.261, 5.805, 19.499], [10.34, 6.308, 15.049], [9.124, 3.785, 22.803], [0.785, 2.851, 16.763], [3.873, 2.374, 22.322], [5.629, 9.037, 22.795], [0.332, 1.404, 18.155], [3.878, 1.121, 23.905], [3.881, 10.153, 22.511], [9.109, 8.652, 20.722], [2.473, 4.891, 18.821], [0.376, 4.9, 22.512], [0.971, 6.598, 13.616], [3.619, 9.241, 18.794], [4.114, 2.36, 16.752], [3.839, 10.36, 12.479], [2.338, 4.09, 16.938], [5.541, 7.923, 13.592], [3.91, 3.223, 18.746], [5.134, 5.555, 11.463], [0.593, 3.913, 18.903], [4.092, 2.75, 15.151], [7.453, 3.196, 18.904], [7.446, 4.337, 14.94], [6.623, 7.637, 12.243], [0.499, 9.0, 18.751], [0.115, 2.5, 14.874], [2.878, 7.835, 16.376], [3.912, 2.393, 20.35], [5.309, 6.391, 14.479], [1.982, 9.24, 16.535], [6.076, 7.452, 16.654], [3.739, 0.562, 13.876], [5.425, 3.467, 20.666], [4.742, 0.989, 20.005], [3.485, 3.377, 11.825], [0.336, 7.822, 20.156], [5.649, 3.61, 13.12], [6.588, 8.303, 18.163], [4.136, 8.644, 12.819]]}, "run_times": ["melt and quench of 2 cells with the learned potential PET-MAD, 64 runs (172 atoms): 4,335 to 5,712 s each on 4 vCPUs (AMD EPYC).", "r²SCAN relaxation, 128 runs (172 atoms): 114 to 1,247 s each on 16 vCPUs (AMD EPYC, Intel Xeon).", "HSE06 single point, 4 runs (172 atoms): 740 to 2,369 s each on 16 vCPUs (AMD EPYC, Intel Xeon)."]}